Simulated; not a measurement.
{"formula": "ZnBeGe2N4", "space_group": "I-4", "property": "point defect", "of": {"defect": "Be on Zn's site"}, "method": {"name": "HSE06 supercell at one k-point, with the atoms held where r²SCAN left them after a search in PBEsol, and corrected for its size", "program": "VASP 6.6.1, with our DFT code for the band gap and the permittivities, and pydefect 0.10.1 for the correction"}, "notes": ["Charges from +2 to −2 were calculated, in a supercell of 80 atoms whose images lie 9.7 Å apart. There, at one mean-value k-point, away from Γ, VASP relaxed twelve defect structures with PBEsol, and then, with r²SCAN, the best at each charge that the defect held. A relaxation stops, often at its first step in the second functional, once it is predicted to gain under 4 meV more in the first or 8 meV in the second, and that gain is counted. One that runs out of steps may have up to 50 meV left. The size correction (after Kumagai and Oba) uses a static permittivity of 9.7 to 9.8 by axis.", "VASP then ran HSE06 on one of the defect's structures and on the perfect cell, with the atoms held. Those are the states that were stable in r²SCAN or might become so, and the hybrid hasn't tested any other charge. The valence-band top is the perfect cell's highest level, moved by r²SCAN's step from its k-point to the true top, and the gap of 3.8 eV is HSE06's by our DFT code.", "An electron that might trap itself beside it wasn't sought. Only the nearest neighbours are listed, so longer bonds may be left out.", "The remaining notes are on the crystal's structure and ground state.", "The gap in r²SCAN is typically 20 to 30% too narrow, by our tests."], "caution": "Some of these results are doubtful; see the notes after them.", "values": {"host_band_gap_eV": 3.83, "stable_charges": [0], "transition_levels": []}, "structure": {"cell": {"a": 4.352, "c": 8.648}, "sites": [["Zn", "2a", 0, 0, 0], ["Be", "2c", 0, 0.5, 0.25], ["Ge", "2b", 0, 0, 0.5], ["Ge", "2d", 0, 0.5, 0.75], ["N", "8g", 0.2286, 0.2429, 0.3658]], "relaxed_in": "r²SCAN", "starting_structure": "a calculated one from the Open Quantum Materials Database"}, "ground_state": {"method": "r²SCAN", "program": "our DFT code", "energy_above_hull_meV_per_atom": 38, "magnetic_order": "none"}, "notes_on_the_results": {"notes": ["The defect is neutral at every Fermi level, with no level found in the gap. No positive state was found to be stable in the gap. No negative state was found to be stable in the gap.", "Counting from the valence-band top, the study from r²SCAN's energies, in the same gap, has no level in the gap.", "At a charge of 0, it has 4 N at 1.81 Å, where Zn had 4 N at 2.00 Å.", "HSE06 often makes so wide a gap too narrow, by a few tenths of an eV or, in the widest, by over 2 eV, so levels may lie further from one edge or both than is given, and one just inside the true gap may be missed."], "on_the_method": {"known_error": "This sort of defect wasn't checked systematically, but donors' levels deeper than 0.1 eV were 0.3 eV from measured ones on average, and anion vacancies' 0.5 eV."}}, "run_times": {"this_property": ["Our DFT code, r²SCAN single point (8 atoms, 128 k-points): 4 s on 4 vCPUs (AMD EPYC 9R45).", "Our DFT code, HSE06 single point (8 atoms, 128 k-points): 15 s on 16 vCPUs (AMD EPYC).", "Our DFT code, r²SCAN single point with band energies (8 atoms, 245 k-points, bands at 4 k-points): 8 s on 4 vCPUs (AMD EPYC).", "Our DFT code, r²SCAN DFPT Γ-point phonons, permittivity and Born charges with their ground state (8 atoms, 6×6×6 k-mesh, further k-points of its own for the field's response): 18 s on 16 vCPUs (AMD EPYC).", "pydefect, finite-size charge corrections, 11 runs: 2 to 3 s each on 4 vCPUs (AMD EPYC), summing to 23 s.", "Its runs, timed or not, include those on the perfect crystal, and the semilocal search for the defect's structures."]}}